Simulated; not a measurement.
{"material": "ZrO2 with Ti on 25% of the cation sites, stress-free", "series": ["ZrO2 with n Ti on cation sites, in a cell of 32 formula units, stress-free: the number n changes", "Fluorite oxides with 8 Ti on cation sites, in a cell of 32 formula units, stress-free: the host changes", "ZrO2 with 8 X on cation sites, in a cell of 32 formula units, stress-free: the element X changes"], "method": "Plane-wave PAW DFT in our DFT code, with static nuclei, in a neutral periodic cell of 32 formula units, Zr24Ti8O64. Structures were searched with the learned potential PET-MAD, which also proposed the steps, and relaxed on r²SCAN+rVV10's forces at the k-point (¼, ¼, ¼). Values in r²SCAN, PBEsol and LDA are each relaxed again in that functional, on its own lattice, and HSE06's are single points on the r²SCAN+rVV10 structures. Energies, gaps and charges are taken on four k-points that include Γ, after a search for lower electronic states, which also tries spin in the main method, and in the others if the gap is narrow. A gap is between the last filled and the first empty level there, a defect's included. The smooth cutoff is centred at 570 eV, or 510 eV in HSE06. The cell's edges are free and its angles held. The polar phase's long axis is a, its polar and spacer layers alternate along b, and its polar axis is c. Space groups are those of the pure oxides. The starting state was tested for a plateau by relaxing its atoms further, towards 0.001 eV/Å, and then its cell if they moved, and any fall of over 0.5 meV per formula unit was kept. The reversed states and any minimum on a route weren't tested so. The cations are in one fixed quasi-random arrangement. Coordinations are Hoppe's effective ones, with their weighted bond lengths. The dopants' and vacancies' sites aren't searched again in the reversed state, so it can differ in energy. Uniform reversal is a climbing elastic band on which the rows of anions along c are held in step, as is the ions' net shift along a and b. The atoms are otherwise free. A barrier is its top over the starting state. That top wasn't tested for a second unstable direction, so a lower way may lie beside it. The polarisation is half the charge that a reversal moves along c, by Berry phases. Those phases, and the images' and the reversed state's energies, are at (¼, ¼, ¼). The steepest slope is the field along c at which the band's own path would run downhill throughout. Nothing is relaxed in a field, so it only estimates the intrinsic coercive field. Real films switch by nuclei and moving walls, at lower fields. The free path holds no atoms, and its barrier depends on the cell's size. It was searched with PET-MAD, on which its way between the saddles rests. The other methods have only the saddle that is highest in the main one.", "known_errors": ["The checks against measurements give mean differences, for r²SCAN+rVV10 unless another method is named. Our marks were set beforehand. A value's is in brackets, and changes between compositions or stresses have to be within 50% of their size, with 80% going the right way.", "The polarisation by the tetragonal route, against spontaneous ones inferred from Y-doped HfO2 films: 12% off on 3 values (mark 20%). This met our marks.", "That polarisation, against √3 times the remanent one of (111) HfO2 films with Ce, Y or Zr: 2.1 times as large on 5 values (mark 20%); the changes are 46% off; 2 of 2 go the right way. This missed our marks. A remanent value counts only the part of a film that is polar and switches.", "The steepest slope of a uniform reversal's energy against its polarisation, on the route where it's least, against the coercive fields along c of (111) HfO2 films with Ce, Y or Zr: 7.7 times as large on 5 values (mark 50%). This missed our marks. Films switch by nuclei and moving walls.", "Barriers have no measured values. Other dopants weren't checked, nor the effects of vacancies or strain.", "VASP's r²SCAN+rVV10 differs by 4% on 22 barriers (of 74 meV per formula unit on average).", "In undoped crystals, on 24 barriers (of 106 meV per formula unit on average), the differences from the RPA are 5% for r²SCAN+rVV10, 7% for r²SCAN, 5% for PBEsol, 9% for LDA and 12% for HSE06.", "The free path is searched twice, the second time harder, and the lower sound one is kept. ", "Our DFT code warns that the Berry phases' mesh is coarse, but 2×2×4 k-points changed 15 polarisations by 0.3% at most.", "Another quasi-random arrangement of the dopants changed 48 uniform barriers by 11% on average, and 37 meV per formula unit at most."], "doubts": ["Some of these results are doubtful; see the notes after them."], "starting_state": {"r²SCAN+rVV10": {"a_b_c_A": [5.311, 4.979, 5.035], "volume_per_cation_site_A3": 33.28, "by_element": {"Ti": {"coordination": 5.3, "bond_A": 1.963, "bader_charge_e": 2.35}, "Zr": {"coordination": 6.3, "bond_A": 2.123, "bader_charge_e": 2.69}, "O": {"coordination": 3.0, "bond_A": 2.076, "bader_charge_e": -1.3}}, "mean_anion_shifts_from_fluorite_A": {"tetragonal_along_a": 0.419, "polar_along_c": 0.191, "antipolar_along_c": 0.262}}, "gap_eV": {"r²SCAN+rVV10": 3.32, "HSE06": 4.55}}, "uniform_reversal": {"by the tetragonal structure": {"motion": "The threefold oxygens go back through their fluorite sites, and the same layers end polar.", "no_band_to_a_reversed_state": "In r²SCAN+rVV10 the reversed state relaxed to a structure nearer to the tetragonal phase. It ended 0.34 Å rms from the pure tetragonal phase, with 0 atoms over 0.7 Å from its sites, and 45% of the way to the polar phase.", "HSE06_along_the_band": {"about": "The r²SCAN+rVV10 top is image 3, where the start is 0. HSE06 was run on each inner image whose r²SCAN+rVV10 energy over the start is positive and exceeds 80% of HSE06's at that top, and its highest counts as its top. Its own path wasn't relaxed.", "energy_by_image_meV_per_formula_unit": {"1": -2.3, "2": 1.5, "3": 3.5}}, "r²SCAN+rVV10": {"tetragonal_minimum": "a distorted one, in which only 54% of the Hf and Zr that could have eight bonds keep them", "anions'_mean_travel_against_the_cations_A": 0.244, "effective_charge_of_an_anion_over_that_travel_e": -1.91, "images": {"charge_switched_uC_per_cm2": [0.0, 7.9, 13.9, 18.6, 28.3, 36.9, 44.9], "energy_meV_per_formula_unit": [0.0, 3.0, 7.3, 8.7, 1.9, -9.9, -16.0], "largest_force_left_eV_per_A": 0.03}}, "top": {"r²SCAN+rVV10": {"a_b_c_A": [5.325, 5.001, 5.038], "volume_per_cation_site_A3": 33.54, "by_element": {"Ti": {"coordination": 5.0, "bond_A": 1.934, "bader_charge_e": 2.35}, "Zr": {"coordination": 6.0, "bond_A": 2.113, "bader_charge_e": 2.69}, "O": {"coordination": 2.8, "bond_A": 2.057, "bader_charge_e": -1.3}}, "mean_anion_shifts_from_fluorite_A": {"tetragonal_along_a": 0.414, "polar_along_c": 0.088, "antipolar_along_c": 0.187}}, "gap_eV": {"r²SCAN+rVV10": 3.53, "HSE06": 4.78}}}, "with the layers changing roles": {"motion": "The spacer layers turn polar as the polar ones turn into spacers. Halfway is the Pbcn structure, or the tetragonal one where the antipolar shift vanishes.", "barrier_meV_per_formula_unit": {"r²SCAN+rVV10": 15.6, "r²SCAN": 2.2}, "HSE06_along_the_band": {"about": "The r²SCAN+rVV10 top is image 4, where the start is 0. HSE06 was run on each inner image whose r²SCAN+rVV10 energy over the start is positive and exceeds 80% of HSE06's at that top, and its highest counts as its top. Its own path wasn't relaxed.", "energy_by_image_meV_per_formula_unit": {"1": -5.9, "2": -9.8, "3": -14.1, "4": -20.0, "5": -24.8, "6": -24.5, "7": -24.0, "8": -21.2, "9": -17.8, "10": -18.4}}, "another_way": "In r²SCAN+rVV10 this band keeps an antipolar shift halfway, as the Pbcn structure does. A second band to the same state, begun by the tetragonal structure, has a barrier of 18.3 meV per formula unit.", "polarisation_uC_per_cm2": {"r²SCAN+rVV10": 36.1, "r²SCAN": 27.6, "PBEsol": 45.9, "LDA": 57.0}, "steepest_slope_as_a_field_there_and_back_MV_per_cm": {"r²SCAN+rVV10": [3.7, 8.4], "r²SCAN": [1.4, 5.8]}, "reversed_state's_energy_meV_per_formula_unit": {"r²SCAN+rVV10": -17.5, "r²SCAN": -15.5, "PBEsol": -13.6, "LDA": -2.3}, "no_field": "In PBEsol and LDA the band takes another way, or is too irregular for one.", "antipolar_shift_near_halfway_A": {"r²SCAN+rVV10": 0.34, "r²SCAN": 0.34, "PBEsol": 0.34, "LDA": 0.0}, "r²SCAN+rVV10": {"anions'_mean_travel_against_the_cations_A": 0.39, "effective_charge_of_an_anion_over_that_travel_e": -1.92, "images": {"charge_switched_uC_per_cm2": [0.0, 7.9, 16.5, 24.7, 32.3, 35.7, 40.4, 40.9, 45.1, 50.5, 57.2, 64.7, 72.3], "energy_meV_per_formula_unit": [0.0, 3.2, 9.2, 14.4, 15.7, 15.3, 14.8, 14.8, 14.1, 10.5, 1.1, -11.4, -17.5], "largest_force_left_eV_per_A": 0.04}}, "top": {"r²SCAN+rVV10": {"a_b_c_A": [5.534, 4.937, 5.086], "volume_per_cation_site_A3": 34.74, "by_element": {"Ti": {"coordination": 5.4, "bond_A": 1.953, "bader_charge_e": 2.37}, "Zr": {"coordination": 5.7, "bond_A": 2.089, "bader_charge_e": 2.69}, "O": {"coordination": 2.7, "bond_A": 2.047, "bader_charge_e": -1.31}}, "mean_anion_shifts_from_fluorite_A": {"tetragonal_along_a": 0.526, "polar_along_c": 0.017, "antipolar_along_c": 0.323}}, "gap_eV": {"r²SCAN+rVV10": 3.6, "HSE06": 4.85}}}, "across the cation planes": {"motion": "The threefold oxygens go on through a plane of cations, by the Pbcm structure. That moves charge the opposite way to the other two routes.", "barrier_meV_per_formula_unit": {"r²SCAN+rVV10": 91.7, "PBEsol": 91.7, "LDA": 87.5, "HSE06": 136.4}, "polarisation_uC_per_cm2": {"r²SCAN+rVV10": 79.2, "r²SCAN": 93.7, "PBEsol": 71.4, "LDA": 67.9}, "steepest_slope_as_a_field_there_and_back_MV_per_cm": {"r²SCAN+rVV10": [9.8, 10.8], "PBEsol": [11.5, 11.8], "LDA": [12.0, 12.1]}, "reversed_state's_energy_meV_per_formula_unit": {"r²SCAN+rVV10": -1.7, "r²SCAN": 6.0, "PBEsol": -2.2, "LDA": -1.4}, "no_field": "In r²SCAN the band takes another way, or is too irregular for one.", "r²SCAN+rVV10": {"anions'_mean_travel_against_the_cations_A": 0.807, "effective_charge_of_an_anion_over_that_travel_e": -2.04, "images": {"charge_switched_uC_per_cm2": [0.0, 12.5, 26.3, 42.5, 61.8, 86.6, 102.3, 118.6, 134.3, 147.4, 158.4], "energy_meV_per_formula_unit": [0.0, 3.9, 14.7, 43.7, 76.5, 91.6, 83.8, 61.0, 27.0, 4.6, -1.7], "largest_force_left_eV_per_A": 0.04}}, "top": {"r²SCAN+rVV10": {"a_b_c_A": [5.213, 4.894, 4.998], "volume_per_cation_site_A3": 31.88, "by_element": {"Ti": {"coordination": 5.5, "bond_A": 1.978, "bader_charge_e": 2.34}, "Zr": {"coordination": 6.3, "bond_A": 2.129, "bader_charge_e": 2.67}, "O": {"coordination": 3.0, "bond_A": 2.072, "bader_charge_e": -1.29}}, "mean_anion_shifts_from_fluorite_A": {"tetragonal_along_a": 0.357, "polar_along_c": 0.626, "antipolar_along_c": 0.626}}, "gap_eV": {"r²SCAN+rVV10": 3.16, "HSE06": 4.35}}}}, "easiest_uniform_route": {"r²SCAN+rVV10": "with the layers changing roles"}, "lowest_free_path_found": {"search": "PET-MAD relaxed 8 paths, towards 2 reversed states. The one that was kept, by its r²SCAN+rVV10 top, began as the route with the layers changing roles, taken as a moving front. It has 2 high summits in PET-MAD, of which r²SCAN+rVV10 refined 2.", "barrier_meV_per_formula_unit": {"r²SCAN+rVV10": 14.1, "PBEsol": 20.4}, "r²SCAN+rVV10": {"barrier_eV_per_cell": 0.45, "barrier_over_the_lowest_uniform_one": 0.9, "rows_of_oxygen_at_the_top": {"under a fifth of the way": 0, "on their way": 16, "over four fifths of the way": 0}}, "top": {"r²SCAN+rVV10": {"a_b_c_A": [5.558, 4.928, 5.092], "volume_per_cation_site_A3": 34.87, "by_element": {"Ti": {"coordination": 5.4, "bond_A": 1.954, "bader_charge_e": 2.37}, "Zr": {"coordination": 5.7, "bond_A": 2.089, "bader_charge_e": 2.7}, "O": {"coordination": 2.7, "bond_A": 2.047, "bader_charge_e": -1.31}}, "mean_anion_shifts_from_fluorite_A": {"tetragonal_along_a": 0.539, "polar_along_c": -0.032, "antipolar_along_c": 0.335}}, "gap_eV": {"r²SCAN+rVV10": 3.64, "HSE06": 4.9}}}, "changes": {"from": "ZrO2, stress-free", "the barrier to uniform reversal with the layers changing roles, in meV per formula unit": {"methods_agree_on_the_sign": "yes among these, but there is no value in PBEsol and LDA", "note": "The other case's record lists a doubt on this."}, "the barrier to uniform reversal across the cation planes, in meV per formula unit": {"r²SCAN+rVV10": -37.4, "PBEsol": -43.1, "LDA": -43.2, "HSE06": -27.4, "methods_agree_on_the_sign": "yes among these, but there is no value in r²SCAN"}, "the barrier on the lowest free path found, in meV per formula unit": {"r²SCAN+rVV10": -28.1, "PBEsol": -21.2, "methods_agree_on_the_sign": "yes among these, but there is no value in r²SCAN and LDA", "note": "The two paths lead to different reversed states, by different routes, which the methods can rank differently. The two paths differ in kind, as only one has its rows in step at its top."}, "the polarisation that reverses across the cation planes, in μC/cm²": {"r²SCAN+rVV10": 12.7, "r²SCAN": 25.9, "PBEsol": 5.2, "LDA": 1.8, "methods_agree_on_the_sign": "yes"}}, "r²SCAN+rVV10_structure_at_the_top_with_the_layers_changing_roles": {"cell_A": [[11.069, 0.0, 0.0], [0.0, 9.875, 0.0], [0.0, 0.0, 10.171]], "fractional_positions": {"Ti": "0.0284 0.0002 0.0105; 0.2199 0.5012 0.2632; 0.4787 0.2657 0.2710; 0.5378 0.5003 0.5146; 0.4668 0.7478 0.7513; 0.7218 0.4985 0.2638; 0.7213 0.5097 0.7584; 0.7789 0.7462 0.0172", "Zr": "0.0193 0.0040 0.5103; 0.9743 0.2462 0.2611; 0.9752 0.2477 0.7666; 0.0297 0.4995 0.0140; 0.0245 0.5023 0.5105; 0.9790 0.7503 0.2537; 0.9722 0.7560 0.7666; 0.2321 0.0048 0.2598; 0.2317 0.9998 0.7607; 0.2810 0.2565 0.0241; 0.2718 0.2496 0.5112; 0.2262 0.4960 0.7608; 0.2763 0.7479 0.0039; 0.2703 0.7425 0.5009; 0.5108 0.9963 0.0235; 0.5204 0.0060 0.5039; 0.4794 0.2462 0.7605; 0.5318 0.5090 0.0008; 0.4784 0.7427 0.2628; 0.7287 0.0021 0.2576; 0.7157 0.9903 0.7725; 0.7704 0.2525 0.0094; 0.7698 0.2545 0.5206; 0.7745 0.7454 0.5044", "O": "0.1673 0.1221 0.1097; 0.0907 0.1272 0.3641; 0.1628 0.1216 0.6143; 0.0741 0.1084 0.8647; 0.0804 0.3904 0.1773; 0.1824 0.3985 0.4169; 0.0785 0.3840 0.6673; 0.1720 0.3825 0.9198; 0.1764 0.6150 0.1138; 0.0854 0.6218 0.3579; 0.1724 0.6133 0.6076; 0.0830 0.6203 0.8591; 0.0786 0.8930 0.1600; 0.1678 0.8869 0.4116; 0.0760 0.8879 0.6655; 0.1693 0.8878 0.9176; 0.4264 0.1517 0.1227; 0.3417 0.1366 0.3616; 0.4071 0.1184 0.6188; 0.3322 0.1300 0.8717; 0.3266 0.3768 0.1892; 0.4415 0.3668 0.4289; 0.3298 0.3557 0.6731; 0.4257 0.3649 0.9214; 0.4288 0.6432 0.0966; 0.3256 0.6291 0.3395; 0.4335 0.6268 0.5931; 0.3347 0.6313 0.8499; 0.3391 0.8810 0.1489; 0.4145 0.8647 0.4131; 0.3231 0.8472 0.6672; 0.4253 0.8590 0.9019; 0.6704 0.1123 0.1022; 0.5815 0.1368 0.3547; 0.6574 0.1182 0.6156; 0.5747 0.1082 0.8656; 0.5745 0.3871 0.1742; 0.6835 0.3980 0.4142; 0.5812 0.3870 0.6597; 0.6743 0.3945 0.9076; 0.6804 0.6181 0.1042; 0.5863 0.6144 0.3614; 0.6802 0.6030 0.6024; 0.5725 0.6197 0.8333; 0.5748 0.8927 0.1814; 0.6687 0.8931 0.4229; 0.5671 0.8753 0.6716; 0.6767 0.8727 0.9373; 0.9200 0.1213 0.1039; 0.8337 0.1313 0.3641; 0.9134 0.1376 0.6097; 0.8200 0.1391 0.8508; 0.8213 0.3707 0.1772; 0.9279 0.3552 0.4262; 0.8240 0.3788 0.6790; 0.9251 0.3576 0.9302; 0.9249 0.6438 0.0920; 0.8303 0.6199 0.3456; 0.9247 0.6435 0.6029; 0.8177 0.6356 0.8535; 0.8192 0.8501 0.1691; 0.9177 0.8631 0.4120; 0.8230 0.8646 0.6677; 0.9229 0.8756 0.9289"}}, "notes_on_the_results": {"doubts": ["On the route with the layers changing roles none of HSE06's inner points lies above the start, so it's given no barrier.", "In PBEsol the band with the layers changing roles settled on another way than in r²SCAN+rVV10, so its top (24.7 meV per formula unit) isn't counted as this route's barrier.", "In LDA the band with the layers changing roles settled on another way than in r²SCAN+rVV10, so its top (33.0 meV per formula unit) isn't counted as this route's barrier.", "In r²SCAN the band across the cation planes settled on another way than in r²SCAN+rVV10, so its top (117.2 meV per formula unit) isn't counted as this route's barrier.", "In LDA no saddle was found near the free path's top, so it has no value there.", "The structure found as the free path's top lies no higher than an end of its path in r²SCAN (-0.8 meV per formula unit) and HSE06 (-24.6 meV per formula unit), so it's no top there, and isn't given as a barrier."]}, "run_times": ["tighter r²SCAN+rVV10 relaxations of the phases in our DFT code, 12 runs (96 atoms): 41 to 221 s each on 8 vCPUs (AMD EPYC, Intel Xeon).", "one route's r²SCAN+rVV10 relaxations and elastic bands in our DFT code, with starts and steps from PET-MAD, 4 runs (96 atoms): 547 to 2,311 s each on 8 vCPUs (AMD EPYC, Intel Xeon).", "a search for paths with PET-MAD, and its r²SCAN+rVV10 saddles in our DFT code, 2 runs (96 atoms): 924 to 952 s each on 16 vCPUs (Intel Xeon, Intel Xeon 6975P-C).", "r²SCAN+rVV10 single points in our DFT code, with a search for lower electronic states and Bader charges (96 atoms): 577 s on 16 vCPUs (AMD EPYC).", "the phases, bands and saddle relaxed again in r²SCAN, in our DFT code, with steps from PET-MAD (96 atoms): 1,097 s on 8 vCPUs (Intel Xeon).", "tighter r²SCAN relaxations of the phases in our DFT code (96 atoms): 147 s on 8 vCPUs (Intel Xeon).", "r²SCAN single points in our DFT code, with a search for lower electronic states (96 atoms): 177 s on 16 vCPUs (AMD EPYC).", "the phases, bands and saddle relaxed again in PBEsol, in our DFT code, with steps from PET-MAD (96 atoms): 903 s on 8 vCPUs (Intel Xeon).", "tighter PBEsol relaxations of the phases in our DFT code (96 atoms): 280 s on 8 vCPUs (Intel Xeon).", "PBEsol single points in our DFT code, with a search for lower electronic states (96 atoms): 43 s on 16 vCPUs (AMD EPYC).", "the phases, bands and saddle relaxed again in LDA, in our DFT code, with steps from PET-MAD (96 atoms): 1,393 s on 8 vCPUs (AMD EPYC).", "tighter LDA relaxations of the phases in our DFT code (96 atoms): 279 s on 8 vCPUs (Intel Xeon).", "LDA single points in our DFT code, with a search for lower electronic states (96 atoms): 32 s on 16 vCPUs (AMD EPYC 9R45).", "HSE06 single points in our DFT code, with a search for lower electronic states (96 atoms): 2,308 s on 16 vCPUs (Intel Xeon 6975P-C).", "r²SCAN+rVV10 single points in our DFT code, with a search for lower electronic states and Berry phases (96 atoms): 1,477 s on 16 vCPUs (Intel Xeon Platinum 8488C).", "r²SCAN single points in our DFT code, with a search for lower electronic states and Berry phases (96 atoms): 656 s on 16 vCPUs (Intel Xeon).", "PBEsol single points in our DFT code, with a search for lower electronic states and Berry phases (96 atoms): 123 s on 16 vCPUs (AMD EPYC).", "LDA single points in our DFT code, with a search for lower electronic states and Berry phases (96 atoms): 182 s on 16 vCPUs (Intel Xeon 6975P-C).", "r²SCAN+rVV10 single points in our DFT code, with a search for lower electronic states, 3 runs (96 atoms): 122 to 192 s each on 16 vCPUs (AMD EPYC, Intel Xeon, Intel Xeon 6975P-C).", "HSE06 single points in our DFT code, with a search for lower electronic states, 2 runs (96 atoms): 26 to 73 s each on one H100."]}